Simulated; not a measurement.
{"formula": "NaB15", "space_group": "Imma", "property": "relaxed structure and ground state", "method": {"name": "BEEF-vdW", "program": "VASP 6.6.1", "in_general": "The crystal is relaxed with density functional theory in VASP, a plane-wave PAW code, using BEEF-vdW, a nonlocal van der Waals functional that was trained on molecules, solids and surfaces, with spin. DFT starts from a learned potential's guess (PET-MAD or PET-OMat) where that lies near the starting structure, and from the starting structure too where the guess goes far. A few collinear magnetic orders are tried wherever a moment survives, and the relaxation keeps the starting symmetry unless such an order lowers it. All this is at 0 K, for perfectly ordered crystals, without zero-point energy, spin–orbit coupling or a Hubbard U. VASP gives the energies, forces and stresses, and our own optimiser moves the atoms and the cell, with the stress corrected for the finite cutoff."}, "structure": {"cell": {"a": 5.848, "b": 10.293, "c": 8.439}, "sites": [["Na", "4e", 0, 0.25, 0.162], ["B", "4e", 0, 0.25, 0.7546], ["B", "8h", 0, 0.1022, 0.6519], ["B", "8h", 0, 0.1451, 0.8957], ["B", "8h", 0, 0.165, 0.4527], ["B", "16j", 0.1608, 0.0474, 0.3343], ["B", "16j", 0.2477, 0.0814, 0.5361]], "relaxed_in": "BEEF-vdW", "starting_structure": "a calculated one from the Materials Project", "before_relaxation": {"space_group": "Imma", "cell": {"a": 5.837, "b": 10.263, "c": 8.427}, "sites": [["Na", "4e", 0, 0.25, 0.1617], ["B", "4e", 0, 0.25, 0.7557], ["B", "8h", 0, 0.1026, 0.6514], ["B", "8h", 0, 0.1452, 0.8965], ["B", "8h", 0, 0.1648, 0.4522], ["B", "16j", 0.1605, 0.0471, 0.3343], ["B", "16j", 0.2473, 0.0815, 0.5357]]}}, "values": {"volume_Å3_per_atom": 7.94, "density_g_per_cm3": 2.42, "formation_energy_eV_per_atom": -0.058, "band_gap_eV": 0.0, "magnetic_order": "none"}, "notes_on_the_results": {"notes": ["Relaxed NaB₁₅: space group Imma, 32 atoms in the primitive cell, 7.94 Å³ per atom, 2.42 g/cm³", "Neighbours: Na has 16 B at 2.49 to 2.88 Å [4 more B at 3.20 Å]. B1 has 4 B (2 at 1.61 and 2 at 1.75 Å). B2 has 7 B (6 at 1.75 to 1.81 and 1 at 2.10 Å). B3 has 5 B (3 at 1.61 to 1.71 and 2 at 2.10 to 2.16 Å) and 1 Na at 2.49 Å. B4 has 6 B (1 at 1.75, 1 at 1.80 and 4 at 1.83 Å) and 1 Na at 2.60 Å. B5 has 6 B at 1.76 to 1.88 Å and 2 Na at 2.71 and 2.88 Å. B6 has 6 B at 1.71 to 1.83 Å and 1 Na at 2.83 Å. The shortest Na–Na distance is 3.28 Å.", "Formation energy: −0.058 eV per atom, from bcc Na (space group Im-3m) and α-rhombohedral B (space group R-3m).", "Magnetism: no moments survive from a start with parallel spins.", "Band gap (BEEF-vdW): none, as the valence and conduction bands overlap, by at least 0.04 eV. The density of states at the Fermi level, averaged over about 0.1 eV, is under 0.02 per eV per atom."]}, "run_times": {"this_calculation": ["The learned potential PET-MAD, first guess at the structure, which DFT may not use (32 atoms): 14 s on 4 vCPUs (Intel Xeon).", "VASP, BEEF-vdW single point, 2 runs (32 atoms): 41 s (75 k-points) and 57 s (3×3×3 k-mesh, spin-polarised, light settings) on 32 vCPUs.", "The learned potential PET-OMat, finite-difference Hessian to precondition DFT's relaxation (32 atoms): 13 s on 4 vCPUs (AMD EPYC).", "VASP, BEEF-vdW relaxation (32 atoms, 45 k-points, 4 steps): 1.7 min on 32 vCPUs (AMD EPYC).", "VASP, BEEF-vdW single point with band energies (32 atoms, 75 k-points, bands at 397 k-points): 7.3 min on 32 vCPUs (AMD EPYC).", "Together these used 5.7 vCPU-hours."]}}